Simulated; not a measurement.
{"formula": "CdZn4Se5", "space_group": "I-4m2", "property": "point defect", "of": {"defect": "Se vacancy", "site": ["Se", "4f", 0, 0.5, 0.0578]}, "method": {"name": "DD-RSH-CAM supercell at one k-point, with the atoms held where r²SCAN left them after a search in PBEsol, and corrected for its size", "program": "VASP 6.6.1, with our DFT code for the band gap and the permittivities, and pydefect 0.10.1 for the correction", "known_error": "Seven anion vacancies' levels were 0.2 eV from measured ones on average."}, "notes": ["Charges from +2 to 0 were calculated, in a supercell of 90 atoms whose images lie 12.2 Å apart. There, at one mean-value k-point, away from Γ, VASP relaxed nine defect structures with PBEsol, and then, with r²SCAN, the best at each charge that the defect held. A relaxation stops, often at its first step in the second functional, once it is predicted to gain under 4 meV more in the first or 8 meV in the second, and that gain is counted. One that runs out of steps may have up to 50 meV left. The size correction (after Kumagai and Oba) uses a static permittivity of 9.6 to 9.8 by axis. Of three sites it is on the one that is lowest at a charge of +2, by 0.02 and 0.09 eV in PBEsol. Its other charges were started only there, and on another site its levels may differ.", "The remaining notes are on the crystal's structure and ground state.", "The gap in r²SCAN is typically 20 to 30% too narrow, by our tests."], "caution": "Some of these results are doubtful; see the notes after them.", "values": {"host_band_gap_eV": 2.7, "stable_charges": [2, 0], "further_charges_may_be_stable": true, "transition_levels": [{"charges": "+2/0", "above_valence_band_eV": 1.28, "below_conduction_band_eV": 1.42}]}, "structure": {"cell": {"a": 4.057, "c": 28.986}, "sites": [["Cd", "2a", 0, 0, 0], ["Zn", "4e", 0, 0, 0.2019], ["Zn", "4e", 0, 0, 0.3944], ["Se", "2c", 0, 0.5, 0.25], ["Se", "4f", 0, 0.5, 0.0578], ["Se", "4f", 0, 0.5, 0.6537]], "relaxed_in": "r²SCAN", "starting_structure": "a calculated one from the Materials Project"}, "ground_state": {"method": "r²SCAN", "program": "our DFT code", "energy_above_hull_meV_per_atom": 9, "magnetic_order": "none"}, "notes_on_the_results": {"notes": ["VASP then ran DD-RSH-CAM on three of the defect's structures and on the perfect cell, with the atoms held. Those are the states that were stable in r²SCAN or might become so, and the hybrid hasn't tested any other charge. The valence-band top is the perfect cell's highest level, moved by r²SCAN's step from its k-point to the true top, and the gap of 2.7 eV is DD-RSH-CAM's by our DFT code. DD-RSH-CAM's share of exact exchange falls from 100% at short range to 16% at long range, which is the inverse of the crystal's electronic permittivity, and is half way between at 0.4 Å.", "As the Fermi level rises through the gap, the defect's charge goes from +2 to 0. (+2/0) lies 1.28 eV above the valence-band top and 1.42 eV below the conduction-band bottom. It takes more than one electron at once (negative U), and there the charge +1 lies 0.31 eV higher. No negative state was found to be stable in the gap.", "Counting from the valence-band top, the study from r²SCAN's energies, in HSE06's gap of 2.1 eV, has (+2/0) at 0.87 eV. That puts (+2/0) 1.24 eV below HSE06's conduction-band bottom.", "At a charge of +2, its 2 nearest Zn (at first 2.46 Å away) move about 0.6 Å outwards, and its 2 nearest Cd (at first 2.63 Å away) move about 0.6 Å outwards. At a charge of 0, its 2 nearest Zn (at first 2.46 Å away) move about 0.35 Å outwards, and its 2 nearest Cd (at first 2.63 Å away) move about 0.7 Å inwards.", "No run was made at a negative charge, since the search stops where PBEsol shows no level of the defect's own for more electrons, so such a state isn't ruled out.", "The remaining notes are on the crystal's structure and ground state.", "Learned potentials relaxed some other structures of this formula and put them higher, and DFT didn't calculate them, so one may still be lower."]}, "run_times": {"this_property": ["Our DFT code, r²SCAN DFPT permittivity and Born charges with their ground state (10 atoms, 81 k-points, 200-point k-mesh for the density and further k-points of its own for the field's response): 48 s on 16 vCPUs (AMD EPYC).", "Our DFT code, RPA@r²SCAN dielectric matrix at one q-point with its ground state (10 atoms, 9 k-points, 995 empty bands, 150 eV screening cutoff): 52 s on 16 vCPUs (AMD EPYC).", "Our DFT code, DD-RSH-CAM single point (10 atoms, 49 k-points): 58 s on 16 vCPUs (AMD EPYC).", "Our DFT code, DD-RSH-CAM's screened stand-in single point with band energies (10 atoms, 49 k-points, bands at 1 k-point): 95 s on 16 vCPUs (AMD EPYC).", "Our DFT code, r²SCAN single point (10 atoms, 49 k-points): 10 s on 4 vCPUs (AMD EPYC).", "Our DFT code, HSE06 single point with band energies (10 atoms, 49 k-points, bands at 1 k-point): 58 s on 16 vCPUs (AMD EPYC).", "Our DFT code, r²SCAN single point with band energies (10 atoms, 81 k-points, bands at 4 k-points): 14 s on 4 vCPUs (AMD EPYC).", "Our DFT code, r²SCAN DFPT Γ-point phonons, permittivity and Born charges with their ground state (10 atoms, 81 k-points, 200-point k-mesh for the density and further k-points of its own for the field's response): 99 s on 16 vCPUs (AMD EPYC).", "pydefect, finite-size charge corrections, 10 runs: 2 to 3 s each on 4 vCPUs, summing to 23 s.", "Its runs, timed or not, include those on the perfect crystal, and the semilocal search for the defect's structures."]}}